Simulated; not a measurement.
{"material": "amorphous Be₀.₉La₀.₁O₁.₀₅ on GaN", "family": "amorphous insulators on GaN and silicon carbide", "design": {"channel": "GaN", "host": "Be", "guest": "La", "share": 0.1, "nitrogen": 0}, "what": "one cell of amorphous Be₀.₉La₀.₁O₁.₀₅", "formula": "Be59La6O68", "method": "Quenched from the melt with the learned potential PET-MAD, which also gave the vibrations, and relaxed with its cell in r²SCAN (our DFT code). The gap with vibrations is from one snapshot, so its difference from the gap at rest is noisy. A gap is at Γ. It passes over one filled level for every 20 anions, and up to as many empty ones that are spread over fewer than ten atoms. The optical permittivity is from r²SCAN in VASP.", "check_against_measurements": {"summary": "Barriers for holes were compared with 18 photoemission values from three groups, mostly of simple oxides on GaN. A change of insulator within one group's values was 0.63 eV off, against 1.03 eV for predicting no change, but among the metal oxides alone it was hardly better than predicting no change. Barriers for electrons failed the same check (1.6 eV off, no better than no change), and oxynitrides, the interface's own dipole and the other properties are unchecked.", "properties": {"barrier for holes": {"bar": "missed, with an error in a change of 0.63 eV, where 0.5 was allowed and predicting no change gives 1.03", "least_change_taken_as_resolved": "0.65 eV"}}, "failed": {"barrier for electrons": "an error in a change of 1.63 eV, against a bar of 0.50 and 1.60 for predicting no change"}}, "known_limit": "Against 12 measured cases on GaN and SiC, ten of this method's conduction edges were within about 0.8 eV, as often high as low. MgO's was about 3 eV too low, and that of an oxide of Al and Ti 1.5 eV too high. So a change in the barrier for electrons between insulators was no better than predicting none.", "caveats": ["By our own rule, a cell is partly crystallised if its cations' strongest Bragg peak is over half a perfect crystal's. Glassy ones have 0.15 to 0.4 of it, and some lie between.", "The hybrid's gaps of these glasses can miss those of real films by about 2 eV either way. Silica's is 9.9 eV against a measured 8.9 (Afanas'ev and Stesmans, 2000), and MgO's barriers on GaN are 2.3 eV for holes and 0.1 for electrons, against a measured 1.2 and 2.8 (Supardan and colleagues, 2019)."], "quench_ps": 15.6, "partly_crystallised": false, "density_g_cm3": 3.229, "optical_permittivity_zz": 2.987, "gap_ev": {"r2scan": 5.191, "hse06": 6.479, "dielectric_dependent_pbe0": 8.068, "dielectric_dependent_pbe0_with_vibrations": 7.523}, "cations": {"Be": {"anions_around": 3.525, "median_bond_angstrom": 1.599}, "La": {"anions_around": 8.667, "median_bond_angstrom": 2.615}}, "largest_force_left_ev_angstrom": 0.051, "structure_from_learned_potential": {"lattice_angstrom": [[10.792, 0.0, 0.0], [0.0, 10.792, 0.0], [0.0, 0.0, 10.792]], "sites_fractional": [["Be", 0.1627, 0.6492, 0.4067], ["O", 0.7463, 0.1399, 0.6314], ["Be", 0.9248, 0.4432, 0.6285], ["O", 0.68, 0.7475, 0.2842], ["O", 0.7905, 0.2064, 0.9311], ["O", 0.9803, 0.5481, 0.9709], ["Be", 0.003, 0.4797, 0.8516], ["O", 0.4723, 0.6299, 0.2981], ["O", 0.0561, 0.1718, 0.2217], ["Be", 0.313, 0.1764, 0.6805], ["Be", 0.1761, 0.7153, 0.2227], ["O", 0.9671, 0.1262, 0.7751], ["Be", 0.4767, 0.0942, 0.7613], ["Be", 0.8314, 0.3956, 0.3986], ["Be", 0.2131, 0.0255, 0.8186], ["Be", 0.8595, 0.1054, 0.8641], ["Be", 0.0976, 0.2646, 0.3247], ["Be", 0.1757, 0.8376, 0.6515], ["O", 0.1146, 0.9363, 0.7452], ["Be", 0.6697, 0.9527, 0.8522], ["O", 0.6227, 0.4424, 0.5924], ["Be", 0.8308, 0.3321, 0.9886], ["Be", 0.0477, 0.8066, 0.0587], ["Be", 0.7127, 0.5384, 0.0196], ["Be", 0.3008, 0.1102, 0.3986], ["O", 0.3939, 0.1464, 0.291], ["O", 0.1002, 0.5846, 0.5161], ["Be", 0.4865, 0.2616, 0.3242], ["Be", 0.3226, 0.5363, 0.8086], ["O", 0.1478, 0.7857, 0.3631], ["O", 0.0538, 0.3509, 0.8604], ["Be", 0.1332, 0.969, 0.0217], ["O", 0.9776, 0.5422, 0.7237], ["O", 0.9124, 0.7001, 0.3723], ["O", 0.9062, 0.7357, 0.606], ["O", 0.9517, 0.9414, 0.2746], ["O", 0.5604, 0.7706, 0.1051], ["Be", 0.4881, 0.1492, 0.5277], ["O", 0.4516, 0.3924, 0.4017], ["Be", 0.4523, 0.535, 0.4032], ["Be", 0.0794, 0.1142, 0.4826], ["Be", 0.6665, 0.0221, 0.6181], ["La", 0.5125, 0.7928, 0.473], ["La", 0.6214, 0.1251, 0.0715], ["O", 0.623, 0.52, 0.1353], ["La", 0.2479, 0.2102, 0.0962], ["Be", 0.1913, 0.3576, 0.807], ["Be", 0.0933, 0.8028, 0.8352], ["Be", 0.4995, 0.5137, 0.6406], ["O", 0.564, 0.3084, 0.2044], ["O", 0.1517, 0.4333, 0.0944], ["O", 0.4554, 0.4831, 0.773], ["O", 0.466, 0.8166, 0.6877], ["O", 0.156, 0.8209, 0.9631], ["O", 0.5168, 0.3225, 0.9712], ["O", 0.361, 0.9101, 0.3333], ["Be", 0.3588, 0.6165, 0.2067], ["Be", 0.3058, 0.8994, 0.188], ["O", 0.3434, 0.1695, 0.5265], ["O", 0.2906, 0.3597, 0.914], ["O", 0.2162, 0.338, 0.2961], ["O", 0.9234, 0.3092, 0.6595], ["Be", 0.6785, 0.7854, 0.0103], ["O", 0.7518, 0.4355, 0.9299], ["Be", 0.7734, 0.7007, 0.3716], ["O", 0.5838, 0.0679, 0.8532], ["Be", 0.4535, 0.8473, 0.0487], ["Be", 0.6509, 0.863, 0.1993], ["Be", 0.4942, 0.805, 0.8263], ["O", 0.3695, 0.4787, 0.1296], ["Be", 0.9504, 0.6369, 0.4975], ["Be", 0.8919, 0.8876, 0.9178], ["O", 0.8674, 0.4934, 0.5075], ["O", 0.6924, 0.4435, 0.3746], ["Be", 0.9137, 0.2315, 0.1985], ["O", 0.2753, 0.8774, 0.5603], ["O", 0.8717, 0.2785, 0.3395], ["O", 0.7664, 0.6685, 0.0056], ["O", 0.6012, 0.9845, 0.2793], ["O", 0.9718, 0.0622, 0.5597], ["O", 0.9141, 0.3459, 0.1021], ["O", 0.6275, 0.823, 0.8764], ["O", 0.2272, 0.5836, 0.2925], ["Be", 0.0145, 0.4414, 0.062], ["O", 0.1694, 0.037, 0.397], ["Be", 0.2283, 0.4546, 0.2156], ["Be", 0.2677, 0.4785, 0.0096], ["Be", 0.8867, 0.1692, 0.6391], ["Be", 0.0818, 0.0248, 0.2595], ["O", 0.277, 0.5988, 0.9286], ["O", 0.5813, 0.2175, 0.4425], ["O", 0.5219, 0.0402, 0.6136], ["O", 0.1858, 0.2433, 0.7072], ["O", 0.4218, 0.9734, 0.1162], ["Be", 0.0333, 0.2571, 0.7528], ["Be", 0.3821, 0.9281, 0.6559], ["O", 0.1799, 0.9728, 0.1608], ["Be", 0.5034, 0.4075, 0.0945], ["O", 0.8207, 0.1151, 0.1706], ["O", 0.0902, 0.2516, 0.4648], ["Be", 0.1235, 0.5822, 0.6661], ["O", 0.9445, 0.7621, 0.8602], ["O", 0.1811, 0.077, 0.9428], ["O", 0.8095, 0.9744, 0.8476], ["Be", 0.2345, 0.8968, 0.4163], ["Be", 0.7173, 0.5267, 0.5103], ["O", 0.3353, 0.0364, 0.746], ["O", 0.4403, 0.2392, 0.7448], ["Be", 0.6418, 0.4233, 0.2413], ["O", 0.0429, 0.7289, 0.1695], ["O", 0.7033, 0.6709, 0.5028], ["Be", 0.5873, 0.3643, 0.4651], ["O", 0.9738, 0.9328, 0.0294], ["La", 0.2474, 0.382, 0.5161], ["La", 0.6609, 0.3079, 0.7786], ["Be", 0.4547, 0.0062, 0.2619], ["Be", 0.963, 0.6929, 0.7252], ["Be", 0.8931, 0.6541, 0.9531], ["Be", 0.0136, 0.0221, 0.6906], ["O", 0.1263, 0.7199, 0.717], ["Be", 0.8718, 0.9735, 0.1404], ["La", 0.7838, 0.0767, 0.3858], ["Be", 0.7782, 0.7804, 0.5711], ["O", 0.2186, 0.486, 0.7168], ["O", 0.3003, 0.7464, 0.143], ["Be", 0.5857, 0.6616, 0.2037], ["Be", 0.9948, 0.796, 0.2955], ["O", 0.3941, 0.8114, 0.9256], ["O", 0.7137, 0.9054, 0.5504], ["O", 0.744, 0.9056, 0.0909], ["Be", 0.423, 0.3449, 0.8578], ["O", 0.432, 0.5856, 0.5349], ["Be", 0.283, 0.7351, 0.9789]]}, "structure_after_r2scan": {"lattice_angstrom": [[10.915, 0.046, 0.098], [0.046, 10.71, -0.181], [0.098, -0.181, 10.797]], "sites_fractional": [["Be", 0.161, 0.6498, 0.4078], ["O", 0.7485, 0.1448, 0.6307], ["Be", 0.9237, 0.4421, 0.6272], ["O", 0.6829, 0.7472, 0.2839], ["O", 0.7852, 0.2062, 0.9324], ["O", 0.9816, 0.5483, 0.9733], ["Be", 0.0039, 0.4806, 0.8508], ["O", 0.4713, 0.6348, 0.2982], ["O", 0.0559, 0.1728, 0.2231], ["Be", 0.3146, 0.1692, 0.6754], ["Be", 0.1778, 0.7188, 0.2249], ["O", 0.9633, 0.127, 0.7777], ["Be", 0.4802, 0.0883, 0.751], ["Be", 0.8304, 0.3991, 0.3964], ["Be", 0.2082, 0.0343, 0.8144], ["Be", 0.8567, 0.1038, 0.8652], ["Be", 0.0941, 0.2685, 0.3275], ["Be", 0.1655, 0.8334, 0.6506], ["O", 0.1109, 0.9376, 0.7458], ["Be", 0.672, 0.9466, 0.8452], ["O", 0.6223, 0.4468, 0.591], ["Be", 0.8309, 0.3317, 0.9885], ["Be", 0.0508, 0.8067, 0.061], ["Be", 0.7135, 0.5384, 0.0206], ["Be", 0.31, 0.0886, 0.3919], ["O", 0.3956, 0.152, 0.2852], ["O", 0.0984, 0.5839, 0.5148], ["Be", 0.4878, 0.2639, 0.3203], ["Be", 0.3194, 0.5313, 0.8072], ["O", 0.1457, 0.7875, 0.3668], ["O", 0.0547, 0.3511, 0.8608], ["Be", 0.1345, 0.9692, 0.0222], ["O", 0.9767, 0.5412, 0.7243], ["O", 0.9123, 0.7015, 0.3747], ["O", 0.9057, 0.736, 0.6113], ["O", 0.9509, 0.9435, 0.2772], ["O", 0.5633, 0.7705, 0.1064], ["Be", 0.4905, 0.1504, 0.5238], ["O", 0.4536, 0.3973, 0.3997], ["Be", 0.4522, 0.5418, 0.4037], ["Be", 0.0799, 0.1189, 0.4862], ["Be", 0.6697, 0.0271, 0.6183], ["La", 0.5184, 0.8028, 0.4756], ["La", 0.6278, 0.1214, 0.0666], ["O", 0.6235, 0.5208, 0.1351], ["La", 0.2477, 0.209, 0.1002], ["Be", 0.1909, 0.3511, 0.8062], ["Be", 0.0906, 0.8031, 0.8384], ["Be", 0.4991, 0.5196, 0.64], ["O", 0.5657, 0.3085, 0.1996], ["O", 0.1517, 0.434, 0.0946], ["O", 0.4517, 0.4819, 0.7685], ["O", 0.4647, 0.8184, 0.6905], ["O", 0.1576, 0.82, 0.963], ["O", 0.516, 0.3209, 0.9659], ["O", 0.3577, 0.9299, 0.3421], ["Be", 0.3598, 0.6169, 0.2069], ["Be", 0.3055, 0.905, 0.1891], ["O", 0.3462, 0.1611, 0.5221], ["O", 0.2896, 0.3561, 0.9108], ["O", 0.2106, 0.3429, 0.2965], ["O", 0.9224, 0.3096, 0.663], ["Be", 0.6782, 0.7829, 0.0074], ["O", 0.7554, 0.4353, 0.9288], ["Be", 0.7741, 0.7007, 0.3716], ["O", 0.586, 0.0618, 0.8425], ["Be", 0.4527, 0.8406, 0.053], ["Be", 0.6549, 0.8619, 0.1986], ["Be", 0.495, 0.8037, 0.8273], ["O", 0.3702, 0.4783, 0.1271], ["Be", 0.9499, 0.6368, 0.4985], ["Be", 0.8866, 0.8868, 0.93], ["O", 0.8655, 0.4933, 0.5091], ["O", 0.6934, 0.4461, 0.3715], ["Be", 0.9149, 0.2323, 0.1973], ["O", 0.2688, 0.8688, 0.5628], ["O", 0.8744, 0.2802, 0.3394], ["O", 0.7665, 0.6672, 0.005], ["O", 0.6018, 0.9851, 0.2777], ["O", 0.9735, 0.064, 0.5612], ["O", 0.9154, 0.3449, 0.0999], ["O", 0.6282, 0.8184, 0.8746], ["O", 0.2287, 0.5873, 0.2917], ["Be", 0.0166, 0.4389, 0.0589], ["O", 0.1658, 0.0377, 0.3988], ["Be", 0.2233, 0.4571, 0.2165], ["Be", 0.2682, 0.4763, 0.0094], ["Be", 0.8869, 0.1698, 0.6402], ["Be", 0.0812, 0.0268, 0.2623], ["O", 0.2743, 0.5954, 0.9295], ["O", 0.5816, 0.2207, 0.4387], ["O", 0.5296, 0.0435, 0.6051], ["O", 0.185, 0.2316, 0.7079], ["O", 0.4219, 0.9712, 0.1182], ["Be", 0.0304, 0.2562, 0.7537], ["Be", 0.3644, 0.9116, 0.6651], ["O", 0.1809, 0.9746, 0.1615], ["Be", 0.5022, 0.4062, 0.091], ["O", 0.8223, 0.1156, 0.1694], ["O", 0.0881, 0.2568, 0.4673], ["Be", 0.1216, 0.5788, 0.665], ["O", 0.9441, 0.7615, 0.8665], ["O", 0.1801, 0.0771, 0.9448], ["O", 0.8097, 0.971, 0.8528], ["Be", 0.2281, 0.8984, 0.4219], ["Be", 0.7166, 0.5298, 0.5117], ["O", 0.3344, 0.0326, 0.7442], ["O", 0.4396, 0.2346, 0.7396], ["Be", 0.6414, 0.4246, 0.2389], ["O", 0.0474, 0.7309, 0.1711], ["O", 0.705, 0.6742, 0.5033], ["Be", 0.5876, 0.3686, 0.4626], ["O", 0.9767, 0.9338, 0.0337], ["La", 0.2528, 0.3755, 0.5139], ["La", 0.659, 0.3118, 0.7772], ["Be", 0.4594, 0.0112, 0.2579], ["Be", 0.9605, 0.6924, 0.7289], ["Be", 0.894, 0.6529, 0.9557], ["Be", 0.0111, 0.0217, 0.6908], ["O", 0.1235, 0.7177, 0.7192], ["Be", 0.8749, 0.9739, 0.1433], ["La", 0.7836, 0.0818, 0.3858], ["Be", 0.7815, 0.7824, 0.5723], ["O", 0.2155, 0.4815, 0.7152], ["O", 0.3026, 0.75, 0.1468], ["Be", 0.5865, 0.6621, 0.2045], ["Be", 0.9935, 0.7973, 0.2978], ["O", 0.3973, 0.8044, 0.9287], ["O", 0.7196, 0.908, 0.5512], ["O", 0.749, 0.9022, 0.089], ["Be", 0.4209, 0.3386, 0.8547], ["O", 0.4367, 0.5941, 0.5361], ["Be", 0.2831, 0.7332, 0.9773]]}, "run_times": ["r²SCAN and HSE06 on the channel's crystal in our DFT code (4 atoms): 11 s on 16 vCPUs (Intel Xeon).", "melt, quench and vibrations of the glass with PET-MAD, 6 runs (133 atoms): 3,466 to 3,728 s each on 4 vCPUs (AMD EPYC).", "r²SCAN relaxation of the glass in our DFT code, 6 runs (133 atoms): 137 to 280 s each on 16 vCPUs (Intel Xeon).", "levels of the glass in our DFT code, once with HSE06 and twice with dielectric-dependent PBE0, 6 runs (133 atoms): 236 to 399 s each on 16 vCPUs (Intel Xeon).", "melt and quench of the insulator on the channel with PET-MAD, 10 runs (333 atoms): 1,133 to 2,288 s each on 16 vCPUs (AMD EPYC, Intel Xeon).", "r²SCAN relaxation of the stack in our DFT code, 10 runs (423 atoms): 355 to 761 s each on 16 vCPUs (Intel Xeon)."]}